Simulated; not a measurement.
{"formula": "Na2AgPdO4", "space_group": "P2/m", "property": "relaxed structure and formation energy", "method": {"name": "r²SCAN", "program": "dft", "known_error": "On oxides and halides in our tests, it missed measured formation enthalpies by 0.07 eV per atom and volumes by 1% on average. Its competing phases and elements may have used any of our builds. Put on one zero, their energies agreed within 0.13 meV per atom in nine of ten, but about one magnetic run in fifty ended in another state."}, "notes": ["A learned potential took the relaxation's first steps, and DFT finished it. No distortion of lower symmetry was looked for, except any that an order of spins or orbitals brings, so the crystal may be unstable against one.", "The hull is built from a list of measured and predicted phases of these elements, in the same method. Most of those were relaxed by a learned potential and then loosely by DFT, which in a few left the potential's cell as it was.", "In our tests the cohesive energies of 22 transition metals missed by 0.4 eV per atom on average, and a compound carries its elements' errors in proportion.", "A label such as Na1 counts that element's sites, in the structure's order.", "The formation energy is relative to bcc Na, fcc Ag, fcc Pd (ferromagnetic in r²SCAN, unlike the real metal; the moments lower that metal by about 10 meV per Pd atom) and O₂ molecules.", "Our list of phases has no other structure of this formula, so none was compared.", "A non-collinear magnetic order, of which none was calculated, may be lower.", "Its gap is called direct or indirect in the zone of the magnetic cell, which is 4 times as large as the crystal's primitive cell and folds its bands.", "r²SCAN can choose the wrong magnetic order, or give one to a crystal that really has none."], "caution": "Some of these results are doubtful; see the notes after them.", "structure": {"cell": {"a": 5.746, "b": 3.079, "c": 6.139, "beta": 117.75}, "sites": [["Na", "1a", 0, 0, 0], ["Na", "1h", 0.5, 0.5, 0.5], ["Ag", "1c", 0, 0, 0.5], ["Pd", "1e", 0.5, 0.5, 0], ["O", "2m", 0.4573, 0, 0.1958], ["O", "2n", 0.1083, 0.5, 0.7732]], "relaxed_in": "r²SCAN", "before_relaxation": {"source": "a calculated one from the Alexandria database", "space_group": "P2/m", "cell": {"a": 5.86, "b": 3.144, "c": 6.169, "beta": 116.24}, "sites": [["Na", "1a", 0, 0, 0], ["Na", "1h", 0.5, 0.5, 0.5], ["Ag", "1c", 0, 0, 0.5], ["Pd", "1e", 0.5, 0.5, 0], ["O", "2m", 0.448, 0, 0.1925], ["O", "2n", 0.1174, 0.5, 0.7678]]}}, "values": {"formation_energy_eV_per_atom": -0.943, "energy_above_hull_meV_per_atom": 40, "cohesive_energy_eV_per_atom": 3.5, "band_gap_eV": 0.53, "gap_is_direct": false, "least_direct_gap_eV": 0.68, "density_g_per_cm3": 5.6, "volume_Å3_per_atom": 12.01, "magnetic_order": "antiferromagnetic", "kind_of_order_is_decided_in_this_method": true, "net_moment_μB_per_formula_unit": 0.0, "dimensions_of_bonding": 3, "is_polar": false, "nearest_neighbours_Å": {"Pd–O": 2.02, "Ag–O": 2.14, "Na–O": 2.33}, "neighbours": {"Na1": "6 O (2 at 2.33 and 4 at 2.35 Å) [NaO₆ octahedron, angles 76 to 104°]", "Na2": "6 O (4 at 2.34 and 2 at 3.09 Å), 2 Pd at 3.07 Å and 2 Na at 3.08 Å [2 more O at 3.38 Å]", "Ag": "6 O (4 at 2.14 and 2 at 2.79 Å)", "Pd": "6 O (2 at 2.02 and 4 at 2.04 Å) [PdO₆ octahedron, angles 82 to 98°]", "O1": "2 Pd at 2.04 Å (98° apart), 3 Na (1 at 2.33 and 2 at 2.34 Å) and 1 Ag at 2.79 Å", "O2": "1 Pd at 2.02 Å, 2 Ag at 2.14 Å and 3 Na (2 at 2.35 and 1 at 3.09 Å)"}, "shortest_distances_of_other_pairs_Å": {"Na–Ag": 3.07, "Ag–Ag": 3.08, "Pd–Pd": 3.08, "Ag–Pd": 3.44}, "lowest_mixture_of_other_formulas": [{"formula": "Na2PdO3", "space_group": "Fddd", "share_of_atoms": 0.632, "formation_energy_eV_per_atom": -1.252, "structure_is_by_analogy": true}, {"formula": "NaAg3O4", "space_group": "Pm-3n", "share_of_atoms": 0.263, "formation_energy_eV_per_atom": -0.514, "structure_is_by_analogy": true}, {"formula": "NaAg4Pd3O8", "space_group": "R-3m", "share_of_atoms": 0.105, "formation_energy_eV_per_atom": -0.541, "structure_is_by_analogy": true}], "energy_above_that_mixture_meV_per_atom": 40}, "notes_on_the_results": {"notes": ["Through its 6 O, Na1 shares edges with 6 Na, 2 Ag and 4 Pd, and corners with 6 Ag. Through its 6 O, Na2 shares edges with 6 Na, 4 Ag and 2 Pd, and corners with 6 Pd. Through its 6 O, Ag shares edges with 6 Na, 2 Ag and 4 Pd, and corners with 6 Na. Through its 6 O, Pd shares edges with 6 Na, 4 Ag and 2 Pd, and corners with 6 Na.", "In its magnetic order, a distortion shifts atoms by up to 0.03 Å, which is averaged out in the structure that is given.", "Without a U, the gap in r²SCAN of a compound with moments on an open d shell can be several times too narrow."]}, "run_times": {"relaxation_and_ground_state": ["The learned potential PET-MAD, first guess at the structure, which DFT may not use (8 atoms): 11 s on 4 vCPUs (AMD EPYC).", "r²SCAN single point, 12 runs (8 atoms): from 7 s (200 k-points, light settings) to 19 s (200 k-points, spin-polarised, light settings) on 4 vCPUs (Intel Xeon), summing to 3.0 min.", "r²SCAN single point, 15 runs (spin-polarised): from 5 s (16 atoms, 100 k-points, light settings) to 1.9 min (32 atoms, 256 k-points) on 16 vCPUs, summing to 5.5 min.", "r²SCAN relaxation, 2 runs (spin-polarised, 6 steps): 29 s (8 atoms, 384 k-points) and 75 s (32 atoms, 60 k-points) on 16 vCPUs (Intel Xeon).", "r²SCAN single point with band energies, 2 runs (32 atoms, 256 k-points, spin-polarised): 2.0 min (bands at 105 k-points) and 2.4 min (bands at 42 k-points) on 16 vCPUs (Intel Xeon).", "Together these used 3.3 vCPU-hours."]}}